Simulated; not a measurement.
{"compound": "Ti(C5H4tBu)2Cl2", "formula": "C18H26Cl2Ti", "g_per_mol": 361.2, "ligands_with_charges_guessed_from_their_bond_lengths": {"C5H4tBu": "CC(C)(C)c1cc[cH-]c1, bound by 5 C", "Cl": "[Cl-], bound by 1 Cl"}, "crystal": "The start is a measured structure (at 175 K, Guzei et al., 2009, doi:10.1021/cg8010772; COD 4509233). As it's used here, it's in P2_12_12_1 and is made of molecules, with 4 C18H26Cl2Ti in a primitive cell.", "method": "Plane-wave PAW DFT in VASP 6.6.1, at 520 eV, without spin–orbit coupling. rev-vdW-DF2 relaxed the crystal, with its cell and in its starting symmetry unless a mode at Γ proved clearly unstable, and the free molecule. r²SCAN-D4, r²SCAN+rVV10 and, in all but the dearest crystals, PBE0-D4 are single points on those structures. The compound is taken to stay this crystal and to evaporate whole: melting, other crystal forms, the loss of a ligand and decomposition weren't calculated, so a value doesn't show that it can be sublimed. Each molecule is in a cube that keeps it over 9 Å from its images, with a dipole correction. The crystal's k-mesh is 2×2×2 for its energies, in a primitive cell of 10.3×12.9×13.0 Å, and repeats over at least 10.5 Å for its relaxation. PBE0's exact exchange is cut off at 7 Å in both phases. No larger or smaller molecule was tried in the vapour. Every method shares rev-vdW-DF2's harmonic vibrations. The crystal has no thermal expansion or disorder, which overstates the entropy of sublimation and the pressure. The gas is ideal, with one conformer and any mirror image. Above its melting point the real pressure is the liquid's, which is lower. The vibrations come from finite differences, of 0.007 Å in the gas and 0.007 Å in the crystal, in a cell of 188 atoms at one k-point, with Phonopy and no dipole–dipole correction. Imaginary modes count as real, and none as under 8 cm⁻¹. By our own approximation, each group that can turn has a weak further spring, so that its entropy tends to a free rotor's and doesn't grow without limit.", "known_errors": ["In a check against measurements, rev-vdW-DF2 met our marks for enthalpies and temperatures, but missed our mark for changes between like compounds. They're mostly halides, carbonyls, cyclopentadienyls and β-diketonates, with no amide or alkoxide. Some vibrations, single points and gases' shapes were redone after its first scores.", "On 69 measured crystals the enthalpy's mean error was 13% in rev-vdW-DF2, 13% in r²SCAN-D4, 19% in r²SCAN+rVV10 and 11% in PBE0-D4, with biases of +8%, +3%, +17% and +3%. Part of that is the measurements', as two of one compound differ by 13% on average, in the 39 that have several. In rev-vdW-DF2 the change between 92 like pairs was off by 14 kJ/mol (81% of its mean size), with the right sign in 40 of the 53 changes of 10 kJ/mol or more.", "On 29, the kelvins at which a measured pressure is reached were off by 8%, 12%, 8% and 12%, in that order of methods, and the pressures by a mean 1.0, 1.6, 1.0 and 1.7 powers of ten. For the 16 metal-organics, hypothetical packings included, log10 of the calculated pressure over the measured one averaged +1.2, +1.9, +0.1 and +2.4, and 9 M(acac)3's entropies of sublimation were 12 to 20% too high, which r²SCAN+rVV10's high enthalpies offset.", "Hypothetical packings were off by 24% in 25 enthalpies and 15% in 6 temperatures, in rev-vdW-DF2. The worst temperature, ZrBr4's, was off by -44%.", "A second DFT program, our DFT code, repeated 44 early crystals' static energies on the same structures. It differed by a mean 1.5% in r²SCAN+rVV10, but was always lower in rev-vdW-DF2: by 4 to 7% for compounds with carbon, and by up to 18% for halides.", "In small crystals, 680 eV (six tested) or finer grids (five) moved the static energies by 0.6% at most. Another 3 Å on the least vacuum and the mesh's least repeat (eleven) moved them by up to 0.3%, or 2% in SbI3. A larger cell for the vibrations moved six crystals' entropies by up to 1.6%, and their lowest optical modes by up to 7%, but in 39 whose first cell had forces of over 0.04 eV/Å it moved the entropy by up to 6%, and in 17 of those a low mode by 10 to 58%. ", "For a random 30 early molecules of over 35 atoms, a longer search of the gas's shapes, from another seed, gained at most 0.6 kJ/mol (0.3% of the static energy). "], "spin": {"net_unpaired_electrons": "0", "about": "The lowest that was found in r²SCAN, for the molecule in its starting shape. It's held in both phases, with the crystal's molecules parallel.", "others_in_kJ_per_mol_above_it": {"2": 215}}, "sublimation": [{"change": "Ti(C5H4tBu)2Cl2, crystal → Ti(C5H4tBu)2Cl2, gas", "static_energy_kJ_per_mol": {"rev-vdW-DF2": 145.6, "r²SCAN-D4": 125.4, "r²SCAN+rVV10": 147.5, "PBE0-D4": 124.2, "range": "23.3 kJ/mol, 17% of their mean size"}, "enthalpy_at_298_K_kJ_per_mol": {"rev-vdW-DF2": 140.5, "r²SCAN-D4": 120.3, "r²SCAN+rVV10": 142.5, "PBE0-D4": 119.2, "range": "23.3 kJ/mol, 18% of their mean size"}, "entropy_at_298_K_and_1_bar_J_per_mol_K": 220, "zero_point_change_kJ_per_mol": -3.3}], "vapour_pressure_over_the_crystal": {"°C": [25, 200, 250, 300], "log10_Pa": {"r²SCAN-D4": [-4.6, 3.1, 4.4, 5.4], "r²SCAN+rVV10": [-8.5, 0.7, 2.2, 3.4], "PBE0-D4": [-4.4, 3.3, 4.5, 5.5]}, "K_at_which_it_is_133_Pa_(1_Torr)": {"rev-vdW-DF2": 514, "r²SCAN-D4": 439, "r²SCAN+rVV10": 522, "PBE0-D4": 435, "range": "87 K, 18% of their mean size"}}, "parts_of_the_first_static_energy_kJ_per_mol": {"parting_the_rigid_molecules_in_rev-vdW-DF2": 150.9, "their_relaxing_in_the_gas_in_rev-vdW-DF2": -5.3, "the_D4_term_of_r²SCAN-D4": 73.6, "the_D4_term_of_PBE0-D4": 117.7}, "in_rev-vdW-DF2": {"mean_bonds_Å": {"measured": {"Ti–Cl": 2.371, "Ti–C": 2.402}, "relaxed_crystal": {"Ti–Cl": 2.369, "Ti–C": 2.41}, "gas": {"Ti–Cl": 2.33, "Ti–C": 2.421}}, "crystal": {"density_g_per_cm3": 1.382, "short_contacts_between_molecules_Å": {"Cl···H": 2.53, "C···H": 2.67, "H···H": 2.14}, "lowest_optical_modes_at_Γ_cm-1": "22 22 25 27 29 37 38 42 43 45 46 51", "space_group": "P2_12_12_1", "hall_symbol": "P 2ac 2ab", "cell_Å_and_degrees": [10.337, 12.907, 13.007, 90.0, 90.0, 90.0], "fractional_sites": "Ti 0.2597 0.5250 0.5806; Cl 0.1616 0.6264 0.4506; Cl 0.3945 0.4403 0.4594; C 0.2797 0.8659 0.7437; C 0.2519 0.8609 0.5534; C 0.0853 0.7790 0.6704; C 0.4131 0.2686 0.6739; C 0.2789 0.1904 0.5324; C 0.2070 0.1766 0.7148; C 0.2302 0.7991 0.6529; C 0.2749 0.2476 0.6357; C 0.4015 0.5494 0.7187; C 0.4717 0.5798 0.6302; C 0.0765 0.4890 0.6797; C 0.0404 0.4645 0.5775; C 0.2999 0.6229 0.7333; C 0.4120 0.6695 0.5890; C 0.1721 0.4159 0.7110; C 0.1157 0.3791 0.5448; C 0.3076 0.6990 0.6546; C 0.1954 0.3462 0.6285; H 0.2725 0.8238 0.8170; H 0.2203 0.9366 0.7497; H 0.3813 0.8886 0.7319; H 0.3558 0.8774 0.5430; H 0.2000 0.9354 0.5585; H 0.2170 0.8187 0.4854; H 0.0463 0.7242 0.6134; H 0.0312 0.8524 0.6644; H 0.0678 0.7474 0.7479; H 0.4657 0.3198 0.6208; H 0.4663 0.1948 0.6802; H 0.4123 0.3038 0.7511; H 0.1804 0.1719 0.5052; H 0.3311 0.1166 0.5420; H 0.3293 0.2361 0.4732; H 0.1986 0.2144 0.7905; H 0.2640 0.1050 0.7242; H 0.1095 0.1553 0.6877; H 0.4224 0.4843 0.7692; H 0.5543 0.5395 0.5973; H 0.0360 0.5502 0.7273; H 0.9706 0.5064 0.5312; H 0.2317 0.6218 0.7971; H 0.4412 0.7088 0.5189; H 0.2150 0.4118 0.7873; H 0.1135 0.3448 0.4684"}, "gas": {"Ti(C5H4tBu)2Cl2": {"search": "The learned potential OrbMol-v2 relaxed 24 shaken starts, with any groups turned, and no other isomer tried. DFT relaxed the shape that it has in the crystal's start, and the potential's lowest. They ended within 0.3 kJ/mol.", "ligand_atoms_at_bonding_distance": "Ti has 10 C and 2 Cl", "dipole_D": 4.6, "symmetry_within_0.3_Å": {"symmetry_number": 2, "is_chiral": true}, "lowest_modes_cm-1": "36 42 66 76 106 116 143 145 169 177 183 197", "structure_Å": "Ti -0.277 0.125 -0.013; Cl -1.735 0.595 -1.769; Cl -1.726 0.963 1.608; C 0.164 -4.083 -2.457; C -1.835 -2.677 -2.987; C 0.477 -1.774 -3.382; C 1.379 0.939 3.468; C 0.558 3.252 2.927; C 2.969 2.673 2.603; C -0.395 -2.640 -2.456; C 1.522 2.132 2.508; C 0.494 -1.783 1.113; C -0.918 -1.847 1.203; C 1.744 0.776 -1.009; C 0.867 1.870 -1.205; C 0.845 -1.982 -0.255; C -1.431 -2.043 -0.098; C 2.019 0.693 0.388; C 0.574 2.429 0.058; C -0.340 -2.167 -1.012; C 1.316 1.728 1.057; H 1.214 -4.107 -2.128; H 0.111 -4.503 -3.474; H -0.420 -4.731 -1.785; H -2.461 -3.358 -2.387; H -1.835 -3.051 -4.023; H -2.294 -1.679 -2.976; H 0.107 -0.739 -3.417; H 0.456 -2.186 -4.403; H 1.528 -1.767 -3.052; H 0.359 0.530 3.439; H 1.595 1.263 4.499; H 2.093 0.137 3.221; H 0.700 4.150 2.305; H 0.758 3.536 3.972; H -0.489 2.932 2.847; H 3.706 1.892 2.358; H 3.169 3.027 3.627; H 3.120 3.516 1.910; H 1.182 -1.641 1.942; H -1.507 -1.706 2.103; H 2.156 0.139 -1.786; H 0.443 2.185 -2.153; H 1.859 -2.028 -0.645; H -2.485 -2.063 -0.363; H 2.693 -0.021 0.857; H -0.126 3.239 0.241"}}}, "run_times": ["r²SCAN single point on a molecule, to choose its spin, in VASP, 2 runs (47 atoms): 65 to 123 s each on 16 vCPUs (AMD EPYC).", "rev-vdW-DF2 relaxation of a crystal and its cell in VASP (188 atoms): 2,004 s on 16 vCPUs (AMD EPYC).", "rev-vdW-DF2 force constants of a crystal by finite differences in VASP, 5 runs (188 atoms): 3,651 to 5,089 s each on 16 vCPUs (AMD EPYC, Intel Xeon).", "phonons and free energies from the force constants, in Phonopy (188 atoms): 11 s on 4 vCPUs (AMD EPYC).", "single points on a crystal, up to r²SCAN+rVV10, in VASP (188 atoms): 687 s on 16 vCPUs (AMD EPYC).", "single points on a crystal, up to PBE0, in VASP (188 atoms): 3,135 s on 32 vCPUs (AMD EPYC).", "rev-vdW-DF2 single point on a molecule in its crystal's shape, in VASP (47 atoms): 145 s on 16 vCPUs (AMD EPYC).", "a search of a molecule's shapes, with the learned potential OrbMol-v2 (47 atoms): 251 s on 8 vCPUs (AMD EPYC).", "rev-vdW-DF2 relaxation of a molecule in VASP, 2 runs (47 atoms): 1,975 to 2,471 s each on 16 vCPUs (AMD EPYC).", "rev-vdW-DF2 force constants of a molecule by finite differences in VASP, 4 runs (47 atoms): 1,830 to 2,220 s each on 16 vCPUs (AMD EPYC).", "single points on a molecule, up to r²SCAN+rVV10, in VASP (47 atoms): 378 s on 16 vCPUs (Intel Xeon).", "single points on a molecule, up to PBE0, in VASP (47 atoms): 497 s on 16 vCPUs (AMD EPYC)."]}